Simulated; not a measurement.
{"formula": "CaY2Zn", "space_group": "P4/mmm", "property": "plasma frequency and Fermi velocity", "method": {"name": "r²SCAN", "program": "The DFT code and BoltzTraP2 26.3.1", "known_error": "In our tests on 28 metals, its plasma frequencies missed the measured ones by 13% in the median and were mostly too high, most of all in the magnets Fe and FeSn, at 1.7 and 2.6 times the measured."}, "notes": ["BoltzTraP2 interpolated the bands from 100 irreducible k-points. The sums over the Fermi surface are at 300 K, without spin–orbit coupling. The plasma frequency is Drude's, unscreened. All electrons are taken to have one mean free path λ, which isn't calculated. Correlations that make electrons heavier are left out.", "These are the figures of the magnetic order that is given, and can change much with that order."], "caution": "The crystal's structure or ground state is in some doubt; see the notes after the results.", "structure": {"cell": {"a": 3.619, "c": 9.247}, "sites": [["Ca", "1a", 0, 0, 0], ["Y", "2h", 0.5, 0.5, 0.3188], ["Zn", "1b", 0, 0, 0.5]], "relaxed_in": "r²SCAN", "starting_structure": "a calculated one from the Alexandria database"}, "values": {"plasma_frequency_eV": 1.39, "rms_fermi_velocity_1e5_m_per_s": 2.05, "resistivity_times_mean_free_path_1e-16_ohm_m2": 66.4, "lowest_plasma_frequency_eV": 1.38, "highest_plasma_frequency_eV": 1.41, "resistivity_times_mean_free_path_along_best_axis_1e-16_ohm_m2": 64.7, "resistivity_times_mean_free_path_along_worst_axis_1e-16_ohm_m2": 67.2}, "ground_state": {"method": "r²SCAN", "program": "dft", "energy_above_hull_meV_per_atom": 72, "magnetic_order": "antiferromagnetic"}, "notes_on_the_results": {"notes": ["The plasma frequency is 1.38 eV in the ab plane and 1.41 along c, with a root mean square of 1.39. On their own k-mesh, these sums have 0.53 states per eV and atom at the Fermi level.", "The resistivity times λ is 67.2 × 10⁻¹⁶ Ω m² in the ab plane and 64.7 along c, with a harmonic mean of 66.4.", "The remaining notes are on the crystal's structure and ground state.", "Only some starts reach its moments, and DFT often gives such a metal moments that the real one lacks, so this one's may not be real."]}, "run_times": {"this_property": ["r²SCAN single point with band energies, 3 runs (8 atoms, 972 k-points, spin-polarised): from 18 s (bands at 46 k-points) to 34 s (bands at 320 k-points) on 16 vCPUs (AMD EPYC), summing to 82 s.", "BoltzTraP2, band interpolation and Boltzmann transport, 2 runs (8 atoms, 12 bands): 4 s (46 irreducible k-points) and 4 s (100 irreducible k-points) on 4 vCPUs (AMD EPYC).", "Together these used 22 vCPU-minutes."]}}